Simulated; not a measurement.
{"formula": "Ca2Ir4ZnP3", "space_group": "P-4m2", "property": "relaxed structure and formation energy", "method": {"name": "r²SCAN", "program": "our DFT code", "known_error": "On compounds other than oxides and halides in our tests, it missed measured formation enthalpies by 0.06 eV per atom and volumes by 1.6% on average. Its competing phases and elements may have used any of our builds. Put on one zero, their energies agreed within 0.13 meV per atom in nine of ten, but about one magnetic run in fifty ended in another state."}, "notes": ["A learned potential took the relaxation's first steps, and DFT finished it. No distortion of lower symmetry was looked for, except any that an order of spins or orbitals brings, so the crystal may be unstable against one.", "The values with spin–orbit coupling rest on a further run, with no atom moved. All the others leave it out. In our tests on six compounds, our DFT code and VASP differed by 0.01 eV per atom on average in the coupling's effect on the formation energy.", "The hull is built from a list of measured and predicted phases of these elements, in the same method. Most of those were relaxed by a learned potential and then loosely by DFT, which in a few left the potential's cell as it was.", "In our tests the cohesive energies of 22 transition metals missed by 0.4 eV per atom on average, and a compound carries its elements' errors in proportion.", "The states at the Fermi level are averaged over about 0.1 eV.", "A label such as Ir1 counts that element's sites, in the structure's order.", "Our list of phases has no other structure of this formula, so none was compared."], "values": {"formation_energy_eV_per_atom": -0.849, "energy_above_hull_meV_per_atom": 58, "cohesive_energy_eV_per_atom": 5.28, "band_gap_eV": 0.0, "states_at_fermi_level_per_eV_per_atom": 0.28, "unenhanced_sommerfeld_coefficient_mJ_per_K2_per_mol_of_atoms": 0.66, "density_g_per_cm3": 10.29, "volume_Å3_per_atom": 16.26, "magnetic_order": "none", "formation_energy_with_spin_orbit_eV_per_atom": -0.831, "band_gap_with_spin_orbit_eV": 0.0, "states_at_fermi_level_with_spin_orbit_per_eV_per_atom": 0.3, "dimensions_of_bonding": 3, "is_polar": false, "nearest_neighbours_Å": {"Ir–P": 2.24, "Ir–Zn": 2.44, "Ca–Ir": 3.07}, "neighbours": {"Ca": "8 Ir (4 at 3.07 and 4 at 3.22 Å), 6 P (4 at 3.11 and 2 at 3.15 Å) and 2 Zn at 3.15 Å [CaP₆ trigonal prism]", "Ir1 and Ir2": "4 P at 2.43 Å, 4 Ir at 2.88 Å and 4 Ca at 3.22 Å [IrP₄ tetrahedron, angles 107 to 114°]", "Ir3": "3 P (1 at 2.24 and 2 at 2.44 Å), 2 Zn at 2.44 Å and 4 Ca at 3.07 Å", "Zn": "4 Ir at 2.44 Å, 4 P at 2.88 Å and 4 Ca at 3.15 Å", "P1": "4 Ir at 2.44 Å, 4 Zn at 2.88 Å and 4 Ca at 3.15 Å [distorted PIr₄Zn₄Ca₄ cuboctahedron]", "P2": "5 Ir (1 at 2.24 and 4 at 2.43 Å) and 4 Ca at 3.11 Å"}, "lowest_mixture_of_other_formulas": [{"formula": "Ca4Ir8P7", "space_group": "P2_1/m", "share_of_atoms": 0.633, "formation_energy_eV_per_atom": -1.003, "structure_is_from": "the Materials Project"}, {"formula": "CaIrP", "space_group": "P2_13", "share_of_atoms": 0.2, "formation_energy_eV_per_atom": -1.132, "structure_is_by_analogy": true}, {"formula": "Ir4Zn9", "space_group": "I4/mmm", "share_of_atoms": 0.087, "formation_energy_eV_per_atom": -0.305, "structure_is_from": "our own calculations"}, {"formula": "IrZn", "space_group": "C2/m", "share_of_atoms": 0.08, "formation_energy_eV_per_atom": -0.24, "structure_is_from": "OQMD"}], "energy_above_that_mixture_meV_per_atom": 58}, "structure": {"cell": {"a": 4.071, "c": 9.814}, "sites": [["Ca", "2g", 0, 0.5, 0.2547], ["Ir", "1a", 0, 0, 0], ["Ir", "1b", 0.5, 0.5, 0], ["Ir", "2g", 0, 0.5, 0.6369], ["Zn", "1c", 0.5, 0.5, 0.5], ["P", "1d", 0, 0, 0.5], ["P", "2g", 0, 0.5, 0.8655]], "relaxed_in": "r²SCAN", "before_relaxation": {"source": "a calculated one from the Alexandria database", "space_group": "P-4m2", "cell": {"a": 4.098, "c": 9.916}, "sites": [["Ca", "2g", 0, 0.5, 0.2548], ["Ir", "1a", 0, 0, 0], ["Ir", "1b", 0.5, 0.5, 0], ["Ir", "2g", 0, 0.5, 0.6377], ["Zn", "1c", 0.5, 0.5, 0.5], ["P", "1d", 0, 0, 0.5], ["P", "2g", 0, 0.5, 0.8658]]}}, "notes_on_the_results": {"notes": ["Through its 6 P, Ca shares faces with 2 Ca, edges with 2 Ca, 9 Ir and 2 Zn, and corners with 8 Ca (Ca–P–Ca 126 to 135°), 10 Ir and 4 Zn. Through their 4 P, Ir1 and Ir2 each share edges with 4 Ca and 4 Ir, and corners with 8 Ca and 8 Ir (Ir–P–Ir 114 to 123°). Through its 3 P, Ir3 shares edges with 5 Ca and 2 Zn, and corners with 2 Ca, 10 Ir (Ir–P–Ir 108 to 123°) and 4 Zn. Through its 4 P, Zn shares edges with 4 Ca, 4 Ir and 4 Zn, and corners with 8 Ca, 8 Ir and 4 Zn (Zn–P–Zn 180°).", "The formation energy is relative to fcc Ca, fcc Ir, hcp Zn and black P (measured enthalpies usually start from red P or else from white P, which lies higher).", "No lower state came from starting with parallel spins."]}, "run_times": {"relaxation_and_ground_state": ["The learned potential PET-MAD, first guess at the structure, which DFT may not use (10 atoms): 11 s on 4 vCPUs (AMD EPYC).", "Our DFT code, r²SCAN single point, 5 runs (10 atoms): from 15 s (64 k-points, spin-polarised) to 27 s (576 k-points) on 4 vCPUs (AMD EPYC), summing to 94 s.", "Our DFT code, r²SCAN relaxation (10 atoms, 256 k-points, 5 steps): 11 s on 16 vCPUs (AMD EPYC).", "Our DFT code, r²SCAN single point with band energies (10 atoms, 256 k-points, bands at 148 k-points): 15 s on 16 vCPUs (AMD EPYC).", "Our DFT code, r²SCAN single point with density of states (10 atoms, 147 k-points, 1,176-point k-mesh for the density of states): 20 s on 4 vCPUs (AMD EPYC).", "Our DFT code, r²SCAN+SOC single point with density of states (10 atoms, 147 k-points, 1,176-point k-mesh for the density of states): 35 s on 16 vCPUs (AMD EPYC).", "Together these used 25 vCPU-minutes."]}}